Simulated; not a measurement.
{"what": "The passage of one Zr atom through monolayer h-BN with a six-atom hole (one ring) whose 6 rim atoms each carry one H.", "series": ["Metals through monolayer h-BN with a six-atom hole (one ring) whose 6 rim atoms each carry one H (the metal changes)", "Zr through openings in monolayer h-BN (the opening changes)", "Zr through sheets with a six-atom hole (one ring) whose 6 rim atoms each carry one H (the sheet changes)"], "method": "Plane-wave PAW DFT in our DFT code, with a smooth cutoff about 510 eV, Gaussian smearing of 0.01 eV, a dipole correction and a search for lower electronic states at each minimum and top. Structures, and every value that names no other method, are from r²SCAN+rVV10 on Γ alone, at its own lattice constant. The values of HSE06+rVV10, rev-vdW-DF2, RPBE are single points at those structures, and not their own minima or saddles. HSE06's rVV10 has our DFT code's own fitted damping. RPBE has no dispersion. The periodic cell is neutral, with one guest, and the sheet free-standing, with no substrate, metal film or field. Energies are static, with no zero-point or thermal terms, and with collinear spin and no spin–orbit coupling.", "search": "The learned potential PET-MAD-S 1.6 proposed the structures: it dropped the atom on up to ten spots of each face (or of one, where they're alike) and put it at 16 random places in the sheet, all within 3.5 Å of the defect's middle, and relaxed 1 way through, of which 1 had its minima relaxed in DFT. The minima and tops given here were then relaxed in r²SCAN+rVV10, with every atom free and the cell fixed, the tops by a climbing elastic band. The atom was also dropped into the widest channel in r²SCAN+rVV10 itself. The path is the lowest over all those hops, which may be joined through copies by symmetry. Hops that looked far lower than the highest weren't climbed. No path was tried on which the atom stays behind in place of one of the sheet's, so a lower route may exist.", "lab_check": "The barriers are unchecked, as we found no measured one for a metal's passage through a known opening. Against related measurements, mostly on supported sheets or bulk crystals, r²SCAN+rVV10 missed two of our marks. Taking a top under the free atom's energy plus 0.3 eV as passable, it gave 4 of 5 reported outcomes (3 of them inferred with DFT's help), but not the only one that was blocked, Au at bilayer silica. For K on graphene it gave a binding 46% (0.46 eV) stronger, and a height just over 7% lower, than those on graphite, against marks of 25% and 7%. It met our marks on 6 bond lengths in graphene's holes (1.2% off on average; 4 are EXAFS fits of N-doped carbon powders) and on adatoms' sites and magnetism (5 of 6 right, but not Co's site).", "known_errors": "The search can miss a lower path or minimum. A second one, with other random starts and twice the effort, moved 5 of 58 random cases' barriers by over 0.1 eV: one down by 0.4 eV (53%), and four up by 8 to 14%. Another learned potential led DFT to a barrier over 0.1 eV lower in 2 of 27 (by 4 to 5%), and to such a deeper minimum in 1 of 28 (by 7% of its binding). Cells about twice as large moved 10 barriers by 0.05 eV on average (1.5% of their mean, but 45% of the smallest), and their binding energies by up to 7%, though the cases that depend most on the k-mesh weren't among them. In 4 cases VASP, on the same structures, differed by up to 0.02 eV in the barrier (at most 8%) and up to 0.13 eV in the binding energy (29% of that one).", "definitions": "A minimum counts if the guest has pulled none of the sheet's atoms from its place and lies within 4.3 Å of the defect's axis, or else only where no other was found. A landing is the lowest such one that an atom dropped from that side relaxed into, which can lie within the sheet, or at which the proposed paths stopped at over 0.5 Å from the middle on that side, if the way from there has the same top. A barrier is the path's top over that landing, so it leaves out the energy to get away again afterwards. The binding energy is the free atom's and the empty sheet's, less that of the deepest minimum that counts, which needn't lie on the path. A height is over the sheet's middle plane, as that lies about the atom. The solid metal is hcp Zr.", "empty_sheet": {"cell": "B33N33H6", "unstrained_lattice_constant_A": 2.499, "faces_are_alike": true, "widest_straight_channel_radius_to_the_nuclei_A": 1.73, "buckling_A": 0.03, "cell_moment_muB": {"r²SCAN+rVV10": 0.0, "HSE06+rVV10": 0.0, "rev-vdW-DF2": 0.0, "RPBE": 0.0}, "highest_filled_and_lowest_empty_level_from_the_upper_vacuum_eV": {"r²SCAN+rVV10": [-6.09, -1.19], "HSE06+rVV10": [-6.64, -1.07]}, "about": "This is the lowest form that was found from starts near the plain cut. One whose atoms have hopped to other sites could be lower.", "largest_move_as_the_opening_relaxed_A": 0.18}, "free_atom_moment_muB": {"r²SCAN+rVV10": 4.0, "HSE06+rVV10": 4.0, "rev-vdW-DF2": 2.0, "RPBE": 2.0}, "energies": {"barrier_from_above_eV": {"r²SCAN+rVV10": 0.27, "HSE06+rVV10": 0.31, "rev-vdW-DF2": 0.24, "RPBE": 0.2}, "binding_energy_eV": {"r²SCAN+rVV10": 1.25, "HSE06+rVV10": 1.29, "rev-vdW-DF2": 1.56, "RPBE": 0.9}, "top_over_the_free_atom_eV": {"r²SCAN+rVV10": -0.99, "HSE06+rVV10": -0.99, "rev-vdW-DF2": -1.32, "RPBE": -0.7}, "deepest_minimum_over_the_solid_metal_eV": {"r²SCAN+rVV10": 4.7}, "top_over_the_solid_metal_eV": {"r²SCAN+rVV10": 4.97}, "deepest_minimum_over_an_adatom_on_the_perfect_sheet_eV": {"r²SCAN+rVV10": -0.24, "HSE06+rVV10": -0.18, "rev-vdW-DF2": -0.47, "RPBE": -0.44}, "top_over_an_adatom_on_the_perfect_sheet_eV": {"r²SCAN+rVV10": 0.03, "HSE06+rVV10": 0.12, "rev-vdW-DF2": -0.23, "RPBE": -0.23}}, "agreement": {"barrier_from_above": "The 4 functionals span 0.11 eV (41% of r²SCAN+rVV10's value), and agree on the sign.", "binding_energy": "The 4 functionals span 0.66 eV (53% of r²SCAN+rVV10's value), and agree on the sign.", "top_over_the_free_atom": "The 4 functionals span 0.62 eV (63% of r²SCAN+rVV10's value), and agree on the sign."}, "rates": {"about": "log₁₀ of the passages a second of an atom at the upper landing, by Arrhenius's law with an assumed, and not calculated, attempt frequency of 10¹³ per second. It leaves out getting away on the far side, and the atom's leaving by easier ways.", "at_100_C": {"r²SCAN+rVV10": 9.4, "HSE06+rVV10": 8.8, "rev-vdW-DF2": 9.8, "RPBE": 10.3, "spread_in_decades": 1.5}, "at_400_C": {"r²SCAN+rVV10": 11.0, "HSE06+rVV10": 10.7, "rev-vdW-DF2": 11.2, "RPBE": 11.5, "spread_in_decades": 0.8}}, "landing_from_above": {"height_A": 0.33, "nearest_neighbours_A": {"H": [1.92, 2.16, 2.16], "B": [2.31]}, "guest_hirshfeld_moment_muB": 1.41, "guest_bader_charge_e": 1.08, "largest_move_of_a_sheet_atom_A": 1.17, "cell_moment_muB": {"r²SCAN+rVV10": 2.0, "HSE06+rVV10": 2.0, "rev-vdW-DF2": 2.0, "RPBE": 2.0}, "highest_filled_and_lowest_empty_level_from_the_upper_vacuum_eV": {"r²SCAN+rVV10": [-3.39, -2.18], "HSE06+rVV10": [-3.59, -2.07]}}, "top_of_the_path": {"height_A": -0.16, "nearest_neighbours_A": {"H": [1.99, 2.04], "N": [2.29], "B": [2.48, 2.6]}, "guest_hirshfeld_moment_muB": 1.33, "guest_bader_charge_e": 1.09, "largest_move_of_a_sheet_atom_A": 1.48, "cell_moment_muB": {"r²SCAN+rVV10": 2.0, "HSE06+rVV10": 2.0, "rev-vdW-DF2": 2.0, "RPBE": 2.0}, "highest_filled_and_lowest_empty_level_from_the_upper_vacuum_eV": {"r²SCAN+rVV10": [-3.5, -2.63], "HSE06+rVV10": [-3.87, -2.3]}, "energy_of_bending_the_sheet_alone_eV": 2.94}, "path": {"about": "From above to below, in r²SCAN+rVV10. Energies count from the landing from above, and the images' include the smearing's entropy.", "steps": [{"minimum_eV": 0.0, "height_A": 0.33, "nearest_neighbours_A": {"H": [1.92, 2.16, 2.16], "B": [2.31]}}, {"hop": "climbed", "top_eV": 0.27, "images_height_A": [0.33, 0.46, 0.33, 0.24, -0.12, -0.16, -0.44, -0.33], "images_eV": [0.0, 0.06, 0.09, 0.18, 0.22, 0.27, 0.07, 0.0], "images_cell_moment_muB": [2.0, 2.0, 2.0, 2.0, 2.0, 2.0, 2.0, 2.0]}, {"minimum_eV": 0.0, "height_A": -0.33, "nearest_neighbours_A": {"H": [1.92, 2.16, 2.16], "B": [2.31]}}], "crosses_this_far_from_the_axis_A": 0.5, "higher_paths_tops_eV": [0.35]}, "structures": {"about": "Cartesian positions in Å, from r²SCAN+rVV10, of the guest and of 24 of the sheet's atoms about its way.", "cell": [[14.996, 0.0, 0.0], [-7.498, 12.987, 0.0], [0.0, 0.0, 14.0]], "empty": ["B -1.25 3.62 0.00", "N 0.00 2.95 0.00", "B 2.51 -2.89 0.01", "N 2.56 -1.48 0.01", "B 2.53 1.46 0.01", "N 3.75 0.73 0.01", "B 1.25 3.62 0.00", "N 2.51 2.89 0.01", "B 3.76 -0.72 0.01", "N -3.75 0.73 -0.01", "B -2.51 -2.89 -0.01", "N -1.25 -3.62 -0.01", "B -3.76 -0.72 -0.01", "N -2.56 -1.48 -0.02", "B -2.53 1.46 -0.01", "N -2.51 2.89 0.00", "B 0.00 -2.92 0.00", "N 1.25 -3.62 0.00", "H 0.00 -1.73 -0.01", "H -1.69 -0.97 -0.02", "H -1.50 0.86 -0.01", "H 0.00 1.95 0.01", "H 1.50 0.86 0.01", "H 1.69 -0.97 0.02"], "landing_from_above": ["Zr 0.00 -0.53 0.27", "B -1.25 3.62 0.06", "N 0.00 2.95 -0.05", "B 2.49 -2.91 -0.09", "N 2.50 -1.45 -0.14", "B 2.54 1.46 0.21", "N 3.74 0.72 0.06", "B 1.25 3.62 0.06", "N 2.50 2.88 0.08", "B 3.74 -0.73 0.03", "N -3.74 0.72 0.07", "B -2.49 -2.91 -0.09", "N -1.25 -3.61 -0.17", "B -3.74 -0.73 0.03", "N -2.50 -1.45 -0.13", "B -2.54 1.46 0.21", "N -2.50 2.88 0.08", "B 0.00 -2.81 -0.13", "N 1.25 -3.61 -0.17", "H 0.00 -1.80 -1.18", "H -1.89 -1.05 -0.87", "H -1.56 0.90 0.69", "H 0.00 1.98 -0.34", "H 1.56 0.90 0.68", "H 1.89 -1.05 -0.87"], "top_of_the_path": ["Zr -0.60 -0.29 -0.08", "B -1.27 3.62 -0.28", "N -0.01 2.98 -0.52", "B 2.51 -2.90 0.14", "N 2.58 -1.49 0.31", "B 2.54 1.47 -0.07", "N 3.75 0.73 0.05", "B 1.25 3.62 -0.32", "N 2.50 2.88 -0.22", "B 3.76 -0.72 0.14", "N -3.74 0.72 0.20", "B -2.50 -2.92 0.15", "N -1.26 -3.59 0.02", "B -3.78 -0.70 0.25", "N -2.51 -1.46 0.43", "B -2.42 1.40 0.08", "N -2.48 2.86 -0.15", "B -0.01 -2.82 -0.10", "N 1.25 -3.58 0.07", "H 0.06 -1.96 -1.06", "H -2.09 -1.30 1.36", "H -1.53 1.09 1.02", "H -0.06 2.04 -0.86", "H 1.48 0.87 -0.05", "H 1.70 -1.05 0.57"]}, "run_times": ["relaxation with r²SCAN+rVV10 in our DFT code (2 atoms): 4 s on 8 vCPUs (AMD EPYC).", "starting structures, relaxed by the learned potential PET-MAD-S 1.6 (72 atoms): 82 s on 4 vCPUs (AMD EPYC).", "r²SCAN+rVV10 relaxations in our DFT code, with searches for lower electronic states, 9 runs (72 to 73 atoms): 33 to 708 s each on 16 vCPUs (AMD EPYC, Intel Xeon).", "a search for resting places and paths, by the learned potential PET-MAD-S 1.6 (73 atoms): 455 s on 8 vCPUs (AMD EPYC).", "r²SCAN+rVV10 climbing elastic band in our DFT code, with a search for lower electronic states at its top, 4 runs (73 atoms): 662 to 4,426 s each on 16 vCPUs (AMD EPYC, Intel Xeon).", "single points in our DFT code, with searches for lower electronic states, by r²SCAN+rVV10, rev-vdW-DF2, RPBE, 4 runs (1 to 73 atoms): 76 to 231 s each on 16 vCPUs (AMD EPYC).", "HSE06+rVV10 single point in our DFT code, started from r²SCAN+rVV10's, with searches for lower electronic states, 2 runs (73 atoms): 22 to 46 s each on one H100.", "single points in our DFT code, with searches for lower electronic states, by r²SCAN+rVV10 (72 atoms): 35 s on 16 vCPUs (Intel Xeon).", "HSE06+rVV10 single point in our DFT code, started from r²SCAN+rVV10's, with searches for lower electronic states, 2 runs (1 to 72 atoms): 22 to 25 s each on one H200.", "r²SCAN+rVV10 single points of the free atom in our DFT code, from 2 starts of its spin, with searches for lower electronic states (1 atoms): 140 s on 8 vCPUs (AMD EPYC).", "rev-vdW-DF2 single points of the free atom in our DFT code, from 2 starts of its spin, with searches for lower electronic states (1 atoms): 121 s on 8 vCPUs (AMD EPYC).", "RPBE single points of the free atom in our DFT code, from 2 starts of its spin, with searches for lower electronic states (1 atoms): 100 s on 8 vCPUs (AMD EPYC).", "HSE06+rVV10 single points of the free atom in our DFT code, from 2 starts of its spin, with searches for lower electronic states (1 atoms): 246 s on 8 vCPUs (AMD EPYC).", "r²SCAN+rVV10 relaxation of the solid metal in our DFT code (2 atoms): 12 s on 8 vCPUs (AMD EPYC)."]}